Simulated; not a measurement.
{"formula": "KCuZrTeSe2", "space_group": "Cmcm", "property": "refractive index and optical absorption", "method": {"name": "r²SCAN+rVV10 by independent particles, moved to HSE06's gap, without excitons, local fields, phonons or spin–orbit coupling", "program": "dft"}, "notes": ["The remaining notes are on the crystal's structure and ground state.", "r²SCAN+rVV10 puts Cu's and Ag's filled d levels too high, so such a compound's gap is typically 0.6 to 1.1 eV too narrow, and can close."], "caution": "Some of these results are doubtful; see the notes after them.", "structure": {"cell": {"a": 3.939, "b": 15.165, "c": 10.554}, "sites": [["K", "4c", 0, 0.2296, 0.25], ["Cu", "4c", 0, 0.5266, 0.25], ["Zr", "4a", 0, 0, 0], ["Te", "4c", 0, 0.9162, 0.25], ["Se", "8f", 0, 0.3842, 0.5616]], "relaxed_in": "r²SCAN+rVV10", "starting_structure": "a calculated one from the Open Quantum Materials Database"}, "values": {"refractive_index_at_589_nm": null, "onset_of_direct_absorption_at_1_per_μm_eV": null}, "ground_state": {"method": "r²SCAN+rVV10", "program": "dft", "energy_above_hull_meV_per_atom": 17, "magnetic_order": "none"}, "notes_on_the_results": {"notes": ["The unshifted direct gap is under 0.15 eV. The dipoles grow as one over that gap, and a shift doesn't shrink them, so the absorption near the edge can be far too high. So none of the figures in these notes is given as a value.", "Optical spectrum by independent particles, in the DFT code with r²SCAN+rVV10, without excitons, local fields, phonons or spin–orbit coupling. Every transition is moved up by 0.38 eV, which makes the least direct gap 0.43 eV, as in HSE06. That is also its band gap.", "The transition across r²SCAN+rVV10's least direct gap, at Γ, is weak: its Kane energy 2|p|²/m is 0.11 eV, as a mean over polarisations (0.33 along a, 0.00 along b and 0.00 along c). The first one at that point whose mean Kane energy is 1 eV or more lies 1.46 eV higher.", "Averaged over polarisations, absorption reaches 1 per μm (10⁴ cm⁻¹) at 0.43 eV, which is at the band gap of 0.43 eV, and 10 per μm at 1.94 eV. At 589 nm (2.10 eV) it is 32 per μm.", "Some polarisation reaches 1 per μm at 0.43 eV, and at 1.69 eV all of them do, a spread of 1.26 eV. By axis, it is first reached at 0.43 eV along a, 1.69 eV along b and 1.16 eV along c.", "Up to 7 eV, the mean ε₂, smoothed by 0.1 eV, has peaks of 4.3 at 0.5 eV, 10 at 2.2 eV, 12 at 2.8 eV and 9.3 at 5.6 eV.", "With the ions held, the mean permittivity is 11.12 in the static limit, for a long-wave index of 3.33 and a birefringence of 1.312. At 589 nm the mean refractive index is 3.72 (3.93 along a, 2.89 along b and 4.55 along c), with a birefringence of 1.653. That photon's energy lies above the direct gap, so the index there is the real part of a complex one, and can change fast with the wavelength. The mean index doesn't rise from 656 nm to 486, where it is 3.72 and 3.15, so it has no Abbe number.", "Sunlight (AM1.5G) offers 66.8 mA/cm² above the band gap of 0.43 eV, of which a film 500 nm thick on a mirror, with no reflection at its front, absorbs 62.7. With only the radiative loss of a perfect absorber with that gap, the film's efficiency would be 10.4%.", "The shift exceeds the gap that it corrects, so the strength of the absorption near the edge is uncertain. If p, d or f levels of Te form a band edge, spin–orbit coupling mixes them, which can brighten a weak or forbidden transition, though not one that parity forbids, and can shrink the spread between polarisations.", "The remaining notes are on the crystal's structure and ground state.", "Spin–orbit coupling takes the ground state's density of states at the Fermi level from 0.00 to 0.04 per eV per atom."], "on_the_method": {"known_error": "Our tests don't cover a spectrum that fails its checks."}}, "run_times": {"this_property": ["HSE06 single point with band energies, 2 runs (12 atoms, 81 k-points): 36 s (bands at 5 k-points) and 83 s (bands at 4 k-points) on 16 vCPUs.", "HSE06 single point (12 atoms, 81 k-points): 52 s on 16 vCPUs (Intel Xeon).", "r²SCAN+rVV10 single point with independent-particle optics (12 atoms, 180 k-points, 90-point k-mesh for the optics, 156 bands, k·p interpolation between the k-points): 30 s on 16 vCPUs (AMD EPYC).", "r²SCAN+rVV10 single point with independent-particle optics (12 atoms, 180 k-points, 1 k-point for the optics, 26 empty bands): 19 s on 16 vCPUs (Intel Xeon).", "Together these used 59 vCPU-minutes."]}}